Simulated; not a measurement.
{"formula": "Sr2Pd4Zn3Sn", "space_group": "P-4m2", "property": "orbital make-up of the electronic states", "method": {"name": "r²SCAN, with Löwdin's projections of the states", "program": "our DFT code", "known_error": "In our tests on 61 crystals, our DFT code and VASP agreed within 0.05 eV on a centre and 1 point on a share nine times in ten, but another choice of orbitals often changes a share by 10 to 60% of itself, and typically moves a centre by 0.1 eV, or by 0.3 for an early metal's d and 0.7 for a metal's p."}, "notes": ["Our DFT code projects the states on free atoms' orbitals, made orthogonal by Löwdin's method, and our own script averages over energy, so counts and shares are approximate.", "A shell's centre is the mean energy of the middle 80% of its filled states, over all its element's atoms, and its marks are the means around their 10% and 90% points. Its count includes its share of the bonds, so a formally empty shell has one too.", "In our tests against measurement (in arXiv:1505.05245 and arXiv:2007.11150), r²SCAN put the d states of Zn and Cd 1.6 to 3.2 eV too high.", "Energies are from the Fermi level, and states are counted down to −12 eV, or −17 for Zn 3d, Sn 5s and Sn 5p. A shell may have gaps between its marks, so its centre is a mean and needn't be a level. Weight in a distant band can pull a mark far out, and the centre too.", "Densities of states are of both spins, and are converged to about 5%, except beside narrow peaks and in dips. Those at the Fermi level are averaged over about 0.1 eV, so beside a steep edge they take in its tail.", "The rest of the states lies in shells that aren't named, such as most elements' outer s, or in no orbital, as between the atoms. Most metals' empty p shells aren't projected on, so their neighbours' counts and shares take in part of that weight.", "The empty d shell of Sr is projected on for the shares, and not for the counts.", "The d shell of Sr is wide enough to take in part of the neighbours' states, so its weight at the Fermi level can be too high.", "These states are calculated without spin–orbit coupling, which would split Sn 5p."], "structure": {"cell": {"a": 4.381, "c": 10.668}, "sites": [["Sr", "2g", 0, 0.5, 0.237], ["Pd", "1a", 0, 0, 0], ["Pd", "1b", 0.5, 0.5, 0], ["Pd", "2g", 0, 0.5, 0.639], ["Zn", "1c", 0.5, 0.5, 0.5], ["Zn", "2g", 0, 0.5, 0.8774], ["Sn", "1d", 0, 0, 0.5]], "relaxed_in": "r²SCAN", "starting_structure": "a calculated one from the Alexandria database"}, "values": {"filled_shells": {"Pd 4d": {"electrons_per_atom": 9.6, "centre_eV": -3.09, "lower_mark_eV": -4.5, "upper_mark_eV": -2.1}, "Zn 3d": {"electrons_per_atom": 10.0, "centre_eV": -7.26, "lower_mark_eV": -7.4, "upper_mark_eV": -7.0}, "Sn 5s": {"electrons_per_atom": 1.6, "centre_eV": -7.51, "lower_mark_eV": -9.2, "upper_mark_eV": -1.6}, "Sn 5p": {"electrons_per_atom": 3.2, "centre_eV": -2.99, "lower_mark_eV": -5.8, "upper_mark_eV": -0.4}}, "states_at_the_fermi_level_per_eV_per_atom": 0.4, "mean_states_per_eV_per_atom_in_ranges_from_the_fermi_level": {"−1.5 to 0 eV": 0.34, "−0.3 to 0 eV": 0.44, "0 to 0.3 eV": 0.42, "0 to 1.5 eV": 0.44}, "shares_at_the_fermi_level_percent": {"Sn 5p": 22, "Sr 4d": 21, "Pd 4d": 17, "Sn 5s": 1, "Zn 3d": 1, "the rest": 38}, "states_at_the_fermi_level_per_eV_per_atom_of_its_element": {"Sr 4d": 0.43, "Pd 4d": 0.17, "Zn 3d": 0.007, "Sn 5s": 0.051, "Sn 5p": 0.89}}, "ground_state": {"method": "r²SCAN", "program": "our DFT code", "energy_above_hull_meV_per_atom": 72, "magnetic_order": "none"}, "notes_on_the_results": {"notes": ["Within 1.5 eV of the Fermi level the density of states, per eV and atom and averaged over about 0.1 eV, is highest (0.50) at +1.10 eV. Within 1.5 eV of the Fermi level it is lowest (0.25) at −0.60 eV."]}, "run_times": {"this_property": ["Our DFT code, r²SCAN single point with density of states, 2 runs (10 atoms, 256 k-points, 1,350-point k-mesh for the density of states): 29 to 37 s each on 16 vCPUs (AMD EPYC).", "Of these, the runs added for the analysis of the shells (methods run: r²SCAN) used 9.9 vCPU-minutes.", "Of these, the runs added for the analysis of the Fermi level (methods run: r²SCAN) used 7.7 vCPU-minutes.", "A calculation may also rest on runs that weren't added for it."]}}